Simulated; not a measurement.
{"case": "N in place of Si at the interface of C49-TiSi₂(131) on Si(111)", "method": "The results below are calculated by density functional theory, and not measured. Each follows the name of its functional. The learned potential PET-MAD relaxed 305 starting structures. From its lowest, undistorted sites and displacements of the best, r²SCAN in our DFT code (PAW, 500 eV, Gaussian smearing of 0.1 eV) relaxed 43 to 0.02 eV/Å on a shifted 3×2 k-mesh, and gave the listed sites' values on 6×4. The slab has a dipole correction. Its two ends are held, at the distance that PET-MAD's relaxation or else the clean cell gave, unless r²SCAN's stress across it was over 0.3 GPa and so reset that. HSE06, also in our DFT code, ran on the whole cell at r²SCAN's structures. Its value is its difference from r²SCAN on 4×3, added to r²SCAN's. Taking that on 3×2 instead moves the energies and shifts that are given by up to 0.02 eV. For 6 of HSE06's sites our DFT code warned that a state with a gap or unpaired electrons might lie lower, which wasn't pursued. Band edges are the bulk crystal's in the same functional, placed in the cell by the potential at its atoms. For the lower density, only each region's lowest site, and any undistorted rival of a distorted one, were relaxed again by r²SCAN in a wider cell, with spin where they had it and values on 3×3. The meshes leave a change of under about 0.03 eV between the densities unresolved. A site has spin only where a moment is given. Nothing has spin–orbit coupling.", "check_against_measurements": "This method failed its check against measurements: r²SCAN missed 14 segregation and partition energies at silicides and germanides by 0.46 eV (root mean square), against 0.28 eV for guessing zero, though nearly all of those rest on one study each and about half weren't at equilibrium. Its shifts at the lowest site missed 22 measured changes in the effective barrier, mostly at unknown densities of dopant, by 0.26 eV, against 0.29 eV for guessing no change, and had the right sign for only 11 of the 15 that were 0.1 eV or more. No measurement tested the segregation energy from the semiconductor's interior, which site is lowest, the barriers themselves, or any value in HSE06 or at the lower density.", "numerical_checks": "In 24 cases at contacts, r²SCAN single points in VASP came within 0.08 eV of our DFT code's for one segregation energy each and any shift, and a finer k-mesh moved those by up to 0.04 eV. A longer search found no lower site for that energy but for a form of Se in Si that only a dense sheet can take. A slab thinner by a fifth moved four dopants' energies at one contact by up to 0.07 eV from the semiconductor's interior and 0.13 eV from the metal's.", "limits": "This is one ordered interface at 0 K, with one dopant atom in each cell. It has no steps, dislocations, vacancies, clusters or second phases, which can dominate a real sample, and nothing tests whether so much of the dopant would dissolve.", "interface": "Calculated figures here are r²SCAN's, unless another method is named. C49-TiSi₂ (space group Cmcm, with a = 3.53, b = 13.52 and c = 3.57 Å before straining) is laid with its (131) face on Si(111), and its [1 −1 2] direction along the semiconductor's [1 0 −1]. The semiconductor has r²SCAN's own lattice, and the contact is strained to fit it, by −1.8% along that direction and +1.1% across it, with a shear strain of 1.5%. This orientation was picked because it fits a small cell, and needn't be the one in which a real film grows. The Si ends in a plane of 6 Si. The next plane has 8 Si and 4 Ti, and the one over it 8 Si and 4 Ti. The bonds from the semiconductor to the contact, up to 1.2 times the sum of the covalent radii, are 4 Si–Ti of 2.55 to 3.00 Å and 4 Si–Si of 2.40 to 2.53 Å. The slab has 29 Å of the semiconductor under 16 Å of the contact. The contact's far face is held on the strained crystal's sites, and is bare. Hydrogen closes every bond of the semiconductor's far face. The learned potential PET-MAD searched over where each crystal ends and how the two lie, with single atoms of Ti and Si added or removed, and r²SCAN relaxed 10 of its lowest structures. The lowest of those was taken. Short anneals with that potential then found no lower arrangement of the same atoms. The search may have missed a lower structure, and kept only abrupt ones, so any mixing or further reaction of the two crystals is left out. The structure wasn't compared with a measured one.", "definitions": "The segregation energy is that of the cell with N on the lowest site found at the interface, less that with it on the lowest found in one side's interior, both in place of Si. It is negative where the dopant prefers the interface, which reaches from about 4.7 Å under the boundary to 4.5 Å over it. The boundary is the height at which Si, below, meets C49-TiSi₂. The energies in sites count from that lowest site at the interface. Every cell is neutral and has one dopant, so in an interior too the dopants form a sheet. Its carriers can pass to the other side, 1 to 2 nm away, so that reference isn't a bulk crystal's at a set Fermi level. The shift is the doped cell's barrier for electrons less the clean cell's, from the electrostatic potential at the deep atoms of each side, so that it includes any band bending in the first 1 to 2 nm. The barrier for holes changes by as much the other way. A barrier lies between the Fermi level and a band edge of bulk Si, and is negative where the Fermi level is in that band. N was also tried in place of Ti or as an interstitial, with DFT only where the potential put that near the lowest. Sites that replace different atoms are compared at the chemical potentials that the crystals Si and TiSi₂ set.", "warnings": ["Some of these results are doubtful; see the notes after them."], "dopant_density_in_1e14_per_cm2": 1.3, "segregation_energy_eV": {"from the interior of Si": {"r2SCAN": -1.66, "HSE06": -1.56}, "from the interior of C49-TiSi₂": {"r2SCAN": -1.48, "HSE06": -1.5}}, "electron_barrier_shift_eV": {"r2SCAN": 0.04, "HSE06": 0.06}, "lowest_site_at_the_interface": {"relaxed_in": "r2SCAN", "place": "the interface", "sort": "in place of Si", "height_over_the_boundary_A": 0.2, "neighbours": "1 Si at 1.75 Å and 2 Ti at 1.93 to 1.94 Å", "replaces_atom": 148, "moved_off_that_site_A": 1.6}, "partition_energy_eV": {"inside C49-TiSi₂ less inside Si": {"r2SCAN": -0.18, "HSE06": -0.06}}, "barriers_eV": {"r2SCAN": {"clean": {"for electrons": 0.68, "for holes": 0.1}, "doped": {"for electrons": 0.72, "for holes": 0.06}}, "HSE06": {"clean": {"for electrons": 0.89, "for holes": 0.26}, "doped": {"for electrons": 0.95, "for holes": 0.2}}}, "at_a_lower_density_in_r2SCAN": {"dopant_density_in_1e14_per_cm2": 0.65, "segregation_energy_eV": {"from the interior of Si": -1.72, "from the interior of C49-TiSi₂": -1.49}, "electron_barrier_shift_eV": 0.03, "neighbours_at_the_interface": "1 Si at 1.76 Å and 2 Ti at 1.93 to 1.94 Å"}, "over_all_sorts_of_site_in_r2SCAN": {"lowest_sort": {"at the interface": "as an interstitial", "inside Si": "in place of Si", "inside C49-TiSi₂": "as an interstitial"}, "segregation_energy_eV": {"from the interior of Si": -2.55, "from the interior of C49-TiSi₂": -2.18}, "electron_barrier_shift_eV": -0.06}, "sites": [{"relaxed_in": "r2SCAN", "place": "the interior of Si", "sort": "in place of Si", "height_over_the_boundary_A": -13.7, "neighbours": "3 Si at 1.85 to 1.86 Å", "replaces_atom": 89, "moved_off_that_site_A": 0.5, "counts_as_the_interface": false, "energy_eV": {"r2SCAN": 1.66, "HSE06": 1.56}, "raises_the_upper_ends_levels_against_the_lowers_by_eV": {"r2SCAN": 0.22}}, {"relaxed_in": "r2SCAN", "place": "the sixth atomic layer of Si", "sort": "in place of Si", "height_over_the_boundary_A": -8.5, "neighbours": "3 Si at 1.84 to 1.85 Å", "replaces_atom": 92, "moved_off_that_site_A": 0.5, "counts_as_the_interface": false, "energy_eV": {"r2SCAN": 1.5}, "raises_the_upper_ends_levels_against_the_lowers_by_eV": {"r2SCAN": 0.26}}, {"relaxed_in": "r2SCAN", "place": "the third atomic layer of Si", "sort": "in place of Si", "height_over_the_boundary_A": -4.9, "neighbours": "3 Si at 1.85 to 1.87 Å", "replaces_atom": 120, "moved_off_that_site_A": 0.5, "largest_move_of_another_atom_A": 1.1, "counts_as_the_interface": true, "energy_eV": {"r2SCAN": 0.81, "HSE06": 0.6}, "electron_barrier_shift_eV": {"r2SCAN": -0.22, "HSE06": -0.27}}, {"relaxed_in": "r2SCAN", "place": "the second atomic layer of Si", "sort": "in place of Si", "height_over_the_boundary_A": -2.4, "neighbours": "3 Si at 1.78 to 1.83 Å", "replaces_atom": 121, "moved_off_that_site_A": 0.6, "largest_move_of_another_atom_A": 0.6, "counts_as_the_interface": true, "energy_eV": {"r2SCAN": 0.09, "HSE06": -0.13}, "electron_barrier_shift_eV": {"r2SCAN": -0.1, "HSE06": -0.11}}, {"relaxed_in": "r2SCAN", "place": "the first atomic layer of Si", "sort": "in place of Si", "height_over_the_boundary_A": -1.5, "neighbours": "3 Si at 1.89 to 1.93 Å and 1 Ti at 2.40 Å", "replaces_atom": 122, "counts_as_the_interface": true, "energy_eV": {"r2SCAN": 0.2}, "electron_barrier_shift_eV": {"r2SCAN": -0.13}}, {"relaxed_in": "r2SCAN", "place": "the interface", "sort": "as an interstitial", "height_over_the_boundary_A": -0.4, "neighbours": "3 Si at 1.77 to 1.82 Å and 1 Ti at 2.54 Å", "counts_as_the_interface": true, "energy_eV": {"r2SCAN": -0.89, "HSE06": -1.11}, "electron_barrier_shift_eV": {"r2SCAN": -0.06, "HSE06": -0.07}}, {"relaxed_in": "r2SCAN", "place": "the interface", "sort": "in place of Si", "height_over_the_boundary_A": 0.2, "neighbours": "1 Si at 1.75 Å and 2 Ti at 1.93 to 1.94 Å", "replaces_atom": 148, "moved_off_that_site_A": 1.6, "counts_as_the_interface": true, "energy_eV": {"r2SCAN": 0.0, "HSE06": 0.0}, "electron_barrier_shift_eV": {"r2SCAN": 0.04, "HSE06": 0.06}}, {"relaxed_in": "r2SCAN", "place": "the interface", "sort": "in place of Si", "height_over_the_boundary_A": 0.2, "neighbours": "2 Si at 1.73 to 1.77 Å and 1 Ti at 1.89 Å", "replaces_atom": 148, "moved_off_that_site_A": 1.7, "counts_as_the_interface": true, "energy_eV": {"r2SCAN": 0.11}, "electron_barrier_shift_eV": {"r2SCAN": 0.05}}, {"relaxed_in": "r2SCAN", "place": "the interface", "sort": "as an interstitial", "height_over_the_boundary_A": 0.3, "neighbours": "3 Si at 1.80 to 1.87 Å and 1 Ti at 2.05 Å", "counts_as_the_interface": true, "energy_eV": {"r2SCAN": -0.89}, "electron_barrier_shift_eV": {"r2SCAN": -0.08}}, {"relaxed_in": "r2SCAN", "place": "the first atomic layer of C49-TiSi₂", "sort": "in place of Si", "height_over_the_boundary_A": 1.4, "neighbours": "1 Si at 1.78 Å and 3 Ti at 2.03 to 2.39 Å", "replaces_atom": 130, "moved_off_that_site_A": 1.0, "counts_as_the_interface": true, "energy_eV": {"r2SCAN": 0.13}, "electron_barrier_shift_eV": {"r2SCAN": 0.02}}, {"relaxed_in": "r2SCAN", "place": "the interior of C49-TiSi₂", "sort": "in place of Si", "height_over_the_boundary_A": 7.9, "neighbours": "1 Si at 1.73 Å and 4 Ti at 2.18 to 2.30 Å", "replaces_atom": 165, "moved_off_that_site_A": 1.0, "counts_as_the_interface": false, "energy_eV": {"r2SCAN": 1.48, "HSE06": 1.5}}, {"relaxed_in": "r2SCAN", "place": "the interior of C49-TiSi₂", "sort": "as an interstitial", "height_over_the_boundary_A": 8.6, "neighbours": "3 Si at 1.75 to 1.88 Å and 2 Ti at 2.08 to 2.10 Å", "counts_as_the_interface": false, "energy_eV": {"r2SCAN": 1.29}}, {"relaxed_in": "r2SCAN", "place": "the interior of C49-TiSi₂", "sort": "in place of Si", "height_over_the_boundary_A": 8.8, "neighbours": "1 Si at 1.73 Å and 4 Ti at 2.21 to 2.33 Å", "replaces_atom": 165, "moved_off_that_site_A": 1.0, "counts_as_the_interface": false, "energy_eV": {"r2SCAN": 1.6}}], "change_in_an_electrons_potential_energy": {"about": "In r²SCAN, with the dopant on that lowest site: the median over the other atoms in slices of 4 Å, against the deep atoms of Si.", "height_over_the_boundary_A": [-30, -26, -21, -17, -14, -10, -6, -2, 2, 7, 10, 13, 17], "eV": [0.0, 0.0, 0.0, 0.0, 0.0, 0.0, 0.0, -0.01, -0.04, -0.04, -0.04, -0.04, -0.04]}, "structures": {"about": "Cartesian positions in Å, both relaxed in r²SCAN. The doped one has the lowest site at the interface, and began from PET-MAD's relaxed structure. Atoms count from 1.", "cell": [[-7.6993, 0.0, 0.0], [1.9248, -10.0016, 0.0], [0.0, 0.0, 61.5552]], "boundary_z": 38.29, "held_atoms": [1, 2, 8, 9, 15, 16, 22, 23, 29, 30, 36, 37, 43, 44, 45, 46, 47, 48, 187, 188, 189, 190, 191, 192, 217, 218, 219, 220, 221, 222], "clean": ["Si -0.001 -6.665 7.995", "Si -5.775 -5.553 8.755", "Si -5.774 -5.554 11.109", "Si -3.849 -4.443 11.895", "Si -3.848 -4.443 14.252", "Si -1.923 -3.332 15.037", "Si -1.922 -3.332 17.394", "Si -1.926 -3.331 7.995", "Si -0.001 -2.219 8.755", "Si 0.000 -2.220 11.109", "Si -5.774 -1.109 11.895", "Si -5.773 -1.109 14.251", "Si -1.923 -10.000 15.037", "Si -1.922 -10.000 17.394", "Si -3.851 -6.665 7.995", "Si -1.926 -5.553 8.755", "Si -1.924 -5.554 11.109", "Si 0.000 -4.443 11.895", "Si 0.002 -4.443 14.251", "Si -5.773 -3.332 15.037", "Si -5.772 -3.332 17.393", "Si -5.775 -3.331 7.995", "Si -3.851 -2.219 8.755", "Si -3.849 -2.220 11.109", "Si -1.924 -1.109 11.896", "Si -1.923 -1.109 14.252", "Si 1.927 -10.000 15.038", "Si 1.928 -10.000 17.395", "Si 1.924 -9.998 7.995", "Si -3.851 -8.887 8.755", "Si -3.849 -8.888 11.109", "Si -1.924 -7.777 11.895", "Si -1.923 -7.777 14.251", "Si 0.002 -6.666 15.036", "Si 0.003 -6.666 17.393", "Si -1.926 -9.999 7.995", "Si -0.001 -8.887 8.755", "Si 0.000 -8.888 11.109", "Si -5.774 -7.777 11.895", "Si -5.773 -7.777 14.251", "Si -3.848 -6.666 15.037", "Si -3.846 -6.667 17.394", "H -0.001 -6.665 6.500", "H -1.926 -3.330 6.500", "H -3.851 -6.664 6.500", "H -5.775 -3.331 6.500", "H 1.924 -9.999 6.500", "H -1.926 -9.999 6.500", "Si 0.003 -2.222 18.180", "Si 0.004 -2.222 20.537", "Si -5.770 -1.111 21.324", "Si -5.769 -1.111 23.682", "Si -1.919 -10.001 24.466", "Si -1.918 -10.001 26.824", "Si 0.006 -8.893 27.618", "Si 0.006 -8.895 29.979", "Si -5.766 -7.783 30.764", "Si 0.003 -8.889 18.179", "Si 0.004 -8.889 20.536", "Si -5.770 -7.778 21.322", "Si -5.769 -7.778 23.679", "Si -3.845 -6.667 24.466", "Si -3.845 -6.666 26.824", "Si -1.918 -5.554 27.604", "Si -1.917 -5.554 29.959", "Si 0.003 -4.439 30.752", "Si -3.847 -2.221 18.179", "Si -3.846 -2.222 20.535", "Si -1.921 -1.110 21.320", "Si -1.921 -1.111 23.676", "Si 1.928 -10.001 24.462", "Si 0.002 0.000 26.818", "Si -3.848 -8.892 27.601", "Si -3.850 -8.894 29.955", "Si -1.931 -7.778 30.735", "Si -3.846 -8.889 18.181", "Si -3.845 -8.889 20.538", "Si -1.920 -7.778 21.325", "Si -1.919 -7.777 23.683", "Si 0.008 -6.668 24.471", "Si 0.010 -6.669 26.831", "Si -5.766 -5.555 27.622", "Si -5.763 -5.555 29.986", "Si -3.830 -4.438 30.761", "Si -5.772 -5.556 18.177", "Si -5.770 -5.556 20.534", "Si -3.846 -4.445 21.318", "Si -3.845 -4.446 23.674", "Si -1.920 -3.335 24.456", "Si -1.918 -3.336 26.809", "Si 0.006 -2.226 27.592", "Si 0.007 -2.228 29.944", "Si -5.767 -1.122 30.720", "Si -1.921 -5.556 18.179", "Si -1.920 -5.556 20.536", "Si 0.005 -4.446 21.322", "Si 0.007 -4.447 23.679", "Si -5.767 -3.336 24.465", "Si -5.764 -3.336 26.822", "Si -3.837 -2.224 27.603", "Si -3.831 -2.224 29.959", "Si -1.905 -1.123 30.758", "Si -5.770 -7.788 33.127", "Si -3.854 -6.652 33.906", "Si -3.903 -6.689 36.279", "Si -1.950 -5.575 37.093", "Si 0.007 -4.444 33.115", "Si -5.755 -3.335 33.877", "Si -5.786 -3.346 36.238", "Si -3.890 -2.171 37.053", "Si -1.944 -7.780 33.085", "Si -0.020 -6.675 33.853", "Si -0.060 -6.722 36.193", "Si -5.875 -5.585 37.029", "Si -3.820 -4.435 33.125", "Si -1.897 -3.330 33.957", "Si -1.914 -3.309 36.369", "Si 0.056 -2.227 37.164", "Si -5.761 -1.123 33.068", "Si -3.840 -0.012 33.831", "Si -1.936 -9.962 36.165", "Si 0.005 -8.922 37.032", "Si -1.889 -1.117 33.121", "Si -7.656 -0.017 33.910", "Si -5.737 -10.000 36.276", "Si -3.818 -8.893 37.139", "Ti -4.142 -3.458 39.735", "Ti -1.058 -4.261 39.444", "Si -1.122 -6.907 39.541", "Si -4.159 -0.917 39.177", "Si -7.187 -0.156 39.555", "Si -5.681 -7.701 39.475", "Ti -3.443 -0.877 41.830", "Ti -0.305 -1.618 41.628", "Si -0.267 -4.184 41.858", "Si -1.468 -8.237 41.564", "Si -4.550 -7.464 41.687", "Si -5.000 -4.961 41.648", "Ti -0.816 -8.171 44.042", "Ti -5.354 -8.921 43.821", "Si -7.282 -1.511 44.077", "Si -0.793 -5.581 43.731", "Si -3.837 -4.792 43.884", "Si -4.284 -2.286 43.886", "Ti -3.200 -8.528 39.697", "Ti -0.054 -9.269 39.560", "Si -1.963 -1.842 39.566", "Si -3.261 -5.883 39.238", "Si -6.224 -5.092 39.356", "Si -6.692 -2.617 39.425", "Ti -2.472 -5.838 41.818", "Ti 0.650 -6.588 41.524", "Si 0.732 -9.174 41.886", "Si -2.423 -3.238 41.534", "Si -5.503 -2.484 41.699", "Si -4.032 -9.973 41.696", "Ti -1.771 -3.172 44.031", "Ti -6.324 -3.931 43.807", "Si -6.328 -6.514 44.047", "Si -1.753 -0.569 43.748", "Si -2.860 -9.793 43.906", "Si -3.324 -7.278 43.886", "Ti -0.106 -5.492 46.222", "Ti -4.654 -6.237 45.981", "Si -4.651 -8.826 46.272", "Si -0.095 -2.902 45.944", "Si -3.111 -2.116 46.107", "Si -1.643 -9.608 46.103", "Ti -7.094 -2.808 48.412", "Ti -3.942 -3.558 48.177", "Si -3.953 -6.146 48.459", "Si -7.087 -0.218 48.140", "Si -0.476 -9.437 48.313", "Si -0.933 -6.926 48.299", "Ti -6.388 -0.124 50.606", "Ti -3.233 -0.875 50.372", "Si -3.256 -3.481 50.661", "Si -4.458 -7.541 50.327", "Si 0.238 -6.755 50.512", "Si -0.220 -4.249 50.505", "Ti -3.743 -7.435 52.744", "Ti -0.620 -8.188 52.558", "Si -2.566 -0.768 52.875", "Si -3.807 -4.862 52.582", "Si -6.751 -4.078 52.733", "Si -7.208 -1.564 52.727", "Ti -3.010 -4.772 55.021", "Ti 0.145 -5.531 54.774", "Si 0.137 -8.117 55.055", "Si -3.002 -2.185 54.740", "Si -6.012 -1.404 54.901", "Si -4.552 -8.899 54.894", "Ti -1.063 -0.485 46.234", "Ti -5.611 -1.239 45.992", "Si -5.621 -3.829 46.265", "Si 0.877 -7.897 45.940", "Si -2.152 -7.116 46.106", "Si -2.609 -4.609 46.092", "Ti -6.131 -7.806 48.413", "Ti -2.978 -8.558 48.180", "Si -4.915 -1.146 48.461", "Si -6.128 -5.220 48.137", "Si -1.442 -4.439 48.309", "Si -1.895 -1.930 48.301", "Ti -5.425 -5.124 50.606", "Ti -2.271 -5.876 50.370", "Si -2.294 -8.483 50.660", "Si -5.421 -2.540 50.328", "Si -0.726 -1.754 50.511", "Si 0.745 -9.249 50.508", "Ti -4.705 -2.434 52.746", "Ti -1.583 -3.188 52.560", "Si -1.603 -5.770 52.873", "Si -2.844 -9.862 52.582", "Si -5.788 -9.079 52.732", "Si -6.245 -6.565 52.726", "Ti -2.047 -9.773 55.021", "Ti -0.817 -0.530 54.774", "Si -0.825 -3.116 55.055", "Si -2.040 -7.186 54.740", "Si -5.050 -6.405 54.901", "Si -5.515 -3.898 54.894"], "doped": ["Si -0.001 -6.665 7.933", "Si -5.775 -5.553 8.693", "Si -5.784 -5.514 11.046", "Si -3.860 -4.399 11.832", "Si -3.866 -4.367 14.188", "Si -1.943 -3.252 14.973", "Si -1.949 -3.220 17.330", "Si -1.926 -3.331 7.933", "Si -0.001 -2.219 8.693", "Si -0.009 -2.180 11.046", "Si -5.785 -1.065 11.832", "Si -5.791 -1.033 14.188", "Si -1.943 -9.920 14.973", "Si -1.949 -9.888 17.330", "Si -3.851 -6.665 7.933", "Si -1.926 -5.553 8.693", "Si -1.934 -5.514 11.047", "Si -0.010 -4.399 11.832", "Si -0.017 -4.367 14.188", "Si -5.792 -3.252 14.973", "Si -5.799 -3.220 17.330", "Si -5.775 -3.331 7.933", "Si -3.851 -2.219 8.693", "Si -3.859 -2.180 11.047", "Si -1.935 -1.065 11.832", "Si -1.942 -1.033 14.188", "Si 1.907 -9.920 14.973", "Si 1.901 -9.888 17.329", "Si 1.924 -9.998 7.933", "Si -3.851 -8.887 8.692", "Si -3.859 -8.848 11.046", "Si -1.935 -7.733 11.832", "Si -1.942 -7.701 14.188", "Si -0.018 -6.586 14.973", "Si -0.024 -6.554 17.329", "Si -1.926 -9.999 7.933", "Si -0.001 -8.887 8.693", "Si -0.009 -8.848 11.046", "Si -5.785 -7.733 11.832", "Si -5.791 -7.701 14.188", "Si -3.867 -6.586 14.973", "Si -3.874 -6.554 17.329", "H -0.001 -6.665 6.438", "H -1.926 -3.330 6.438", "H -3.851 -6.664 6.438", "H -5.775 -3.331 6.438", "H 1.924 -9.999 6.438", "H -1.926 -9.999 6.438", "Si -0.026 -2.104 18.115", "Si -0.032 -2.072 20.471", "Si -5.807 -0.958 21.257", "Si -5.814 -0.926 23.614", "Si -1.968 -9.811 24.402", "Si -1.977 -9.779 26.760", "Si -0.050 -8.659 27.530", "Si -0.062 -8.624 29.882", "Si -5.851 -7.519 30.703", "Si -0.025 -8.772 18.115", "Si -0.032 -8.740 20.471", "Si -5.807 -7.625 21.257", "Si -5.813 -7.594 23.613", "Si -3.890 -6.479 24.400", "Si -3.895 -6.448 26.758", "Si -1.972 -5.328 27.537", "Si -1.977 -5.296 29.892", "Si -0.050 -4.191 30.685", "Si -3.875 -2.105 18.115", "Si -3.881 -2.073 20.472", "Si -1.958 -0.956 21.258", "Si -1.966 -0.924 23.615", "Si 1.885 -9.812 24.399", "Si -0.048 0.221 26.756", "Si -3.904 -8.664 27.552", "Si -3.916 -8.633 29.915", "Si -1.986 -7.510 30.675", "Si -3.875 -8.773 18.115", "Si -3.881 -8.741 20.472", "Si -1.957 -7.625 21.257", "Si -1.964 -7.593 23.615", "Si -0.039 -6.475 24.396", "Si -0.045 -6.441 26.751", "Si -5.819 -5.332 27.545", "Si -5.823 -5.303 29.905", "Si -3.898 -4.183 30.692", "Si -5.800 -5.439 18.114", "Si -5.806 -5.407 20.470", "Si -3.882 -4.292 21.255", "Si -3.888 -4.261 23.611", "Si -1.964 -3.144 24.394", "Si -1.969 -3.112 26.749", "Si -0.043 -2.002 27.534", "Si -0.046 -1.973 29.889", "Si -5.823 -0.861 30.676", "Si -1.950 -5.439 18.114", "Si -1.956 -5.407 20.471", "Si -0.032 -4.291 21.254", "Si -0.038 -4.258 23.609", "Si -5.812 -3.146 24.397", "Si -5.816 -3.115 26.753", "Si -3.893 -1.999 27.539", "Si -3.894 -1.967 29.895", "Si -1.966 -0.839 30.654", "Si -5.880 -7.488 33.070", "Si -3.944 -6.383 33.810", "Si -4.014 -6.456 36.160", "Si -2.228 -5.128 36.889", "Si -0.052 -4.162 33.045", "Si -5.825 -3.047 33.827", "Si -5.832 -3.045 36.198", "Si -3.900 -1.868 36.890", "Si -2.004 -7.477 33.028", "Si -0.112 -6.365 33.892", "Si -0.191 -6.356 36.288", "Si -5.899 -5.293 36.987", "Si -3.893 -4.149 33.056", "Si -1.956 -2.984 33.774", "Si -1.938 -2.938 36.116", "Si -0.006 -1.925 37.122", "Si -5.817 -0.826 33.030", "Si -3.893 0.304 33.781", "Si -1.977 -9.637 36.125", "Si -0.042 -8.601 37.055", "Si -1.954 -0.779 32.999", "Si -7.725 0.286 33.848", "Si -5.799 -9.699 36.216", "Si -3.882 -8.618 37.113", "Ti -4.002 -3.624 39.554", "Ti -1.113 -4.357 39.531", "Si -1.240 -7.020 39.686", "Si -4.088 -1.026 39.145", "Si -7.157 -0.301 39.527", "Si -5.645 -7.825 39.470", "Ti -3.428 -0.968 41.819", "Ti -0.273 -1.731 41.630", "Si -0.273 -4.287 41.904", "Si -1.455 -8.367 41.585", "Si -4.531 -7.562 41.644", "Si -4.948 -5.091 41.561", "Ti -0.798 -8.258 44.052", "Ti -5.340 -9.015 43.821", "Si -7.258 -1.606 44.073", "Si -0.783 -5.680 43.760", "Si -3.813 -4.889 43.873", "Si -4.272 -2.378 43.879", "Ti -3.191 -8.678 39.685", "Ti -0.025 -9.323 39.542", "Si -1.872 -1.860 39.611", "N -2.714 -4.612 38.490", "Si -6.246 -5.180 39.363", "Si -6.688 -2.718 39.389", "Ti -2.448 -5.979 41.877", "Ti 0.648 -6.705 41.536", "Si 0.760 -9.279 41.884", "Si -2.442 -3.351 41.537", "Si -5.471 -2.583 41.688", "Si -4.018 -10.074 41.704", "Ti -1.763 -3.262 44.033", "Ti -6.292 -4.026 43.786", "Si -6.300 -6.605 44.041", "Si -1.734 -0.666 43.744", "Si -2.842 -9.881 43.904", "Si -3.314 -7.372 43.888", "Ti -0.089 -5.563 46.223", "Ti -4.644 -6.319 45.989", "Si -4.636 -8.905 46.270", "Si -0.083 -2.976 45.945", "Si -3.095 -2.191 46.105", "Si -1.633 -9.685 46.104", "Ti -7.084 -2.866 48.410", "Ti -3.933 -3.620 48.176", "Si -3.941 -6.206 48.456", "Si -7.080 -0.280 48.143", "Si -0.464 -9.496 48.312", "Si -0.925 -6.986 48.301", "Ti -6.382 -0.163 50.606", "Ti -3.227 -0.917 50.373", "Si -3.250 -3.522 50.660", "Si -4.453 -7.584 50.330", "Si 0.246 -6.797 50.510", "Si -0.216 -4.291 50.508", "Ti -3.739 -7.459 52.744", "Ti -0.617 -8.211 52.561", "Si -2.560 -0.787 52.871", "Si -3.810 -4.888 52.586", "Si -6.746 -4.101 52.730", "Si -7.206 -1.587 52.729", "Ti -3.010 -4.772 55.021", "Ti 0.145 -5.531 54.774", "Si 0.137 -8.117 55.055", "Si -3.002 -2.185 54.740", "Si -6.012 -1.404 54.901", "Si -4.552 -8.899 54.894", "Ti -1.054 -0.561 46.231", "Ti -5.599 -1.318 45.989", "Si -5.605 -3.906 46.259", "Si 0.895 -7.973 45.941", "Si -2.140 -7.193 46.106", "Si -2.601 -4.689 46.091", "Ti -6.120 -7.866 48.415", "Ti -2.969 -8.620 48.182", "Si -4.906 -1.205 48.459", "Si -6.116 -5.280 48.139", "Si -1.432 -4.496 48.308", "Si -1.889 -1.990 48.300", "Ti -5.419 -5.164 50.604", "Ti -2.265 -5.920 50.370", "Si -2.287 -8.524 50.660", "Si -5.417 -2.583 50.330", "Si -0.718 -1.796 50.510", "Si 0.749 -9.291 50.508", "Ti -4.701 -2.457 52.744", "Ti -1.580 -3.212 52.561", "Si -1.599 -5.788 52.871", "Si -2.844 -9.887 52.584", "Si -5.782 -9.101 52.730", "Si -6.243 -6.587 52.728", "Ti -2.047 -9.773 55.021", "Ti -0.817 -0.530 54.774", "Si -0.825 -3.116 55.055", "Si -2.040 -7.186 54.740", "Si -5.050 -6.405 54.901", "Si -5.515 -3.898 54.894"]}, "notes_on_the_results": {"warnings": ["At the interface r²SCAN puts N 0.89 eV lower as an interstitial, so the main values aren't those of its lowest site.", "In r²SCAN a site in the second atomic layer of Si is only 0.09 eV over the interface's lowest and gives a shift of −0.10 eV, so the shift hangs on which is taken.", "HSE06 puts another of the sites 0.13 eV under r²SCAN's lowest, which the main values keep.", "In r²SCAN a site about halfway to the interior of Si differs from the like site there by −0.16 eV, so that reference depends on its depth or its neighbours.", "Inside C49-TiSi₂, r²SCAN puts N 0.19 eV lower as an interstitial, so the main value from there isn't counted from its lowest site.", "With spin, a site in the sixth atomic layer of Si kept a moment, but the metal turned magnetic too. It is given without spin, and so lies somewhat too high.", "With spin, a site in the interior of Si kept a moment, but the metal turned magnetic too. It is given without spin, and so lies somewhat too high."]}, "run_times": ["r²SCAN relaxation in our DFT code, 51 runs (222 to 223 atoms): 227 to 776 s each on 16 vCPUs (AMD EPYC).", "search of the dopant's sites with the learned potential PET-MAD (222 atoms): 955 s on 16 vCPUs (Intel Xeon).", "r²SCAN single point in our DFT code, 33 runs (2 to 223 atoms): 3 to 862 s each on 16 vCPUs (AMD EPYC, Intel Xeon).", "HSE06 single point in our DFT code, 7 runs (222 to 223 atoms): 433 to 806 s each on 60 vCPUs (AMD EPYC, Intel Xeon).", "HSE06 single point in our DFT code, 7 runs (222 to 223 atoms): 312 to 395 s each on 32 vCPUs (AMD EPYC).", "HSE06 single point in our DFT code (2 atoms): 7 s on 16 vCPUs (AMD EPYC).", "r²SCAN relaxation in our DFT code, 5 runs (444 atoms): 441 to 804 s each on 32 vCPUs (AMD EPYC).", "r²SCAN single point in our DFT code, 5 runs (444 atoms): 325 to 795 s each on 32 vCPUs (AMD EPYC).", "r²SCAN band edges of a bulk crystal in our DFT code, 2 runs (2 atoms): 5 s each on 16 vCPUs (AMD EPYC).", "HSE06 band edges of a bulk crystal in our DFT code (2 atoms): 7 s on 16 vCPUs (AMD EPYC)."]}